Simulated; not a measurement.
{"formula": "FeIn2TiO6", "space_group": "P1", "property": "magnetic ordering temperature, exchange couplings and magnons", "method": {"name": "r²SCAN+U (U = 2.5 eV on Fe and 1.4 eV on Ti) fit to collinear orders' energies, with a classical Monte Carlo", "program": "The DFT code and UppASD 6.0.2", "known_error": "On oxides and fluorides with a U it was mostly too low, and came within a quarter of the measured ordering temperature for 7 of 9 in our first test but only 1 of 11 in a second, where it gave 0.1 to 2 times the measured one, and it was far too high for a ferromagnetic iodide."}, "notes": ["The couplings are from the energies of collinear orders, with the relaxed crystal held. 34 runs were made, in cells of up to 40 atoms. The k-meshes have 18 to 60 points.", "The magnons are from linear spin-wave theory without anisotropy.", "The Curie–Weiss temperature is much rougher than an ordering temperature, and can have the wrong sign where couplings compete.", "A coupling's neighbours are the number of such pairs that an atom of its first site has, on average.", "With the same couplings, quantum spins S would have mean-field and Curie–Weiss temperatures (S + 1)/S times as large as these classical ones.", "With a U the couplings and magnons may still be too strong. Classical spins order too low, which can hide that in the temperature.", "The remaining notes are on the crystal's structure and ground state.", "In our tests on oxides, the gap in r²SCAN with a U missed measured ones by 0.5 eV on average, and was about as often too wide as too narrow.", "r²SCAN+U can choose the wrong magnetic order, or give one to a crystal that really has none."], "caution": "Some of these results are doubtful; see the notes after them.", "values": {"neel_temperature_K": 2.5, "mean_field_temperature_K": 3.4, "curie_weiss_temperature_K": -1.0, "model_keeps_the_order": true, "magnon_bandwidth_meV": 0.61, "fastest_magnon_speed_km_per_s": 0.25, "slowest_magnon_speed_km_per_s": 0.06, "mean_spins_with_what_they_induce_μB": {"Fe": 4.0}, "chief_couplings": [{"pair": "Fe–Fe", "distance_Å": 5.33, "neighbours": 2, "spins": "parallel", "J_meV": 0.07}, {"pair": "Fe–Fe", "distance_Å": 5.37, "neighbours": 2, "spins": "parallel", "J_meV": 0.12}, {"pair": "Fe–Fe", "distance_Å": 5.62, "neighbours": 2, "spins": "opposed", "J_meV": -0.12}, {"pair": "Fe–Fe", "distance_Å": 5.62, "neighbours": 2, "spins": "opposed", "J_meV": -0.03}, {"pair": "Fe–Fe", "distance_Å": 5.68, "neighbours": 2, "spins": "opposed", "J_meV": -0.07}, {"pair": "Fe–Fe", "distance_Å": 7.66, "neighbours": 2, "spins": "opposed", "J_meV": -0.08}, {"pair": "Fe–Fe", "distance_Å": 7.8, "neighbours": 2, "spins": "opposed", "J_meV": -0.05}, {"pair": "Fe–Fe", "distance_Å": 7.83, "neighbours": 2, "spins": "opposed", "J_meV": 0.05}, {"pair": "Fe–Fe", "distance_Å": 9.2, "neighbours": 2, "spins": "parallel", "J_meV": -0.01}, {"pair": "Fe–Fe", "distance_Å": 9.25, "neighbours": 2, "spins": "parallel", "J_meV": -0.02}]}, "structure": {"cell": {"a": 5.312, "b": 5.335, "c": 5.616, "alpha": 91.2, "beta": 117.44, "gamma": 119.47}, "sites": [["Fe", "1a", 0, 0, 0], ["In", "1a", 0.4329, 0.714, 0.1531], ["In", "1a", 0.4328, 0.214, 0.6541], ["Ti", "1a", 0.0067, 0.5009, 0.5163], ["O", "1a", 0.1839, 0.7734, 0.3347], ["O", "1a", 0.1925, 0.8881, 0.8177], ["O", "1a", 0.4959, 0.6149, 0.8104], ["O", "1a", 0.5534, 0.4082, 0.332], ["O", "1a", 0.9224, 0.1402, 0.3225], ["O", "1a", 0.9236, 0.31, 0.8089]], "relaxed_in": "r²SCAN+U (U = 2.5 eV on Fe and 1.4 eV on Ti)", "starting_structure": "a calculated one from the Alexandria database"}, "ground_state": {"method": "r²SCAN+U", "program": "dft", "energy_above_hull_meV_per_atom": 52, "magnetic_order": "antiferromagnetic"}, "notes_on_the_results": {"notes": ["Some of its fitted couplings may be false, so none of these values can be relied on.", "They are fitted to E = −Σ J e·e over pairs of unit vectors, so a positive J favours parallel spins. There are 14 couplings, out to 9.4 Å, which take in those of longer bonds. Of the couplings, 4 are too small to tell from none, and taken as none. The fit misses the energies by 0.01 meV per spin, where those energies span 0.72 meV per spin.", "All of one atom's couplings add up to: Fe +0.88 meV. In such a sum each counts as positive where it favours this order. In the model, parallel spins lie 0.57 meV per spin above this order, with the structure held.", "In the model this order is stable against every small turn, so no spiral, canting or other order lies lower.", "The fit has strong couplings of opposite signs at about 7.8 Å. They may stand in for a longer bond that it lacks, in which case its ordering temperature and magnons may be far off."]}, "run_times": {"this_property": ["r²SCAN+U single point, 34 runs (spin-polarised): from 10 s (20 atoms, 36 k-points) to 75 s (40 atoms, 24 k-points) on 16 vCPUs, summing to 16 min.", "UppASD, classical Heisenberg Monte Carlo temperature scan with the model's ground state and spin waves (2 spins and 20 couplings per cell, supercells of some thousands of spins): 24 s on 16 vCPUs (AMD EPYC).", "Together these used 4.5 vCPU-hours."]}}